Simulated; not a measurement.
{"formula": "NbVSn", "space_group": "I4mm", "property": "magnetic ground state among collinear orders", "method": {"name": "r²SCAN", "program": "dft", "known_error": "On metals of V to Ni other than oxides and halides in our tests, it told rightly whether a magnet has a net moment or is an antiferromagnet in 82 of 96, made strong magnets' net moments 14% too large on average, and gave moments to 13 of 22 that have no magnetic order. Its competing phases and elements may have used any of our builds. Put on one zero, their energies agreed within 0.13 meV per atom in nine of ten, but about one magnetic run in fifty ended in another state."}, "notes": ["The moments are spins alone, and a site's is that within a sphere whose radius is about 0.4 of its atom's shortest bond.", "The values with spin–orbit coupling rest on a further run, with no atom moved and the spins started along c. All the others leave it out.", "Moments that are too large can reverse the polarisation's sign, as they do in iron.", "In our tests r²SCAN made most magnetic metals' net moments too large, a few by over half. A weak moment can be several times too large, and even a large one may not be real."], "caution": "Some of these results are doubtful; see the notes after them.", "structure": {"cell": {"a": 3.417, "c": 9.026}, "sites": [["Nb", "2a", 0, 0, 0], ["V", "2a", 0, 0, 0.3567], ["Sn", "2a", 0, 0, 0.6828]], "relaxed_in": "r²SCAN", "starting_structure": "a calculated one from the Alexandria database"}, "values": {"magnetic_order": "ferromagnetic", "kind_of_order_is_decided_in_this_method": false, "net_moment_μB_per_formula_unit": 0.25, "magnetisation_T": 0.055, "site_moments_μB": {"Nb": -0.3, "V": 0.65}, "spin_polarisation_at_fermi_level_percent": -16, "with_spin_orbit": {"sizes_of_spin_moments_μB": {"Nb": 0.29, "V": 0.65}, "net_spin_moment_μB_per_formula_unit": 0.26}, "without_it_on_the_same_k_points": {"sizes_of_spin_moments_μB": {"Nb": 0.3, "V": 0.66}, "net_spin_moment_μB_per_formula_unit": 0.25}, "list_of_orders": [{"order": "parallel spins", "energy_meV_per_magnetic_atom": 0}, {"order": "spins opposed in all of the V–V pairs at 5.12 Å (0.1 μB on Nb)", "energy_meV_per_magnetic_atom": 1.4}, {"order": "no moments", "energy_meV_per_magnetic_atom": 7.3}]}, "ground_state": {"method": "r²SCAN", "program": "dft", "energy_above_hull_meV_per_atom": 87}, "notes_on_the_results": {"notes": ["By their coarse meshes of k-points, the list's energies can be several meV off.", "The polarisation is averaged over about 0.1 eV, and is negative since it favours the minority spin.", "The magnetic order is undecided, since the lowest states are too close to rank with confidence. The values are for one of them. The opposed moments on Nb are too small to count in the order's name, and over 0.5 μB they would make it ferrimagnetic. DFT often gives a metal weak moments that the real one lacks, so this one's may not be real.", "This is the lowest state found from ten collinear starts. The list's distances and energies, per V, are from rougher runs with fewer k-points, on the structure relaxed from parallel spins."]}}